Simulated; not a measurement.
{"formula": "CuMnVS4", "space_group": "Imma", "property": "band gap", "method": {"name": "HSE06, without phonons or spin–orbit coupling", "program": "dft", "known_error": "In our tests HSE06 and r²SCAN disagreed on which magnets are half-metals, as on Co₂MnSi and Co₂FeSi, and we have no test of one spin's gap against measurement."}, "notes": ["HSE06 exaggerates a metal's splitting of the spins, and can make a half-metal of one that really has no such gap, or no moments.", "The calculation keeps the crystal's symmetry, so it could miss a gap that needs orbitals or charges to order, or atoms to pair.", "The remaining notes are on the crystal's structure and ground state.", "Without a U, r²SCAN can turn an insulating sulfide or selenide with moments into a metal, as r²SCAN did GaV₄S₈ in our tests, though most such metals had no gap in HSE06 either.", "r²SCAN can give a metal moments that are too large, or that the real one lacks, and can choose the wrong order."], "values": {"band_gap_eV": 0.0, "gap_of_one_spin_eV": 1.25}, "structure": {"cell": {"a": 6.812, "b": 7.051, "c": 10}, "sites": [["Cu", "4e", 0, 0.25, 0.6289], ["Mn", "4a", 0, 0, 0], ["V", "4c", 0.25, 0.25, 0.25], ["S", "8h", 0, 0.011, 0.241], ["S", "8i", 0.2371, 0.25, 0.0073]], "relaxed_in": "r²SCAN", "starting_structure": "a calculated one from the Alexandria database"}, "ground_state": {"method": "r²SCAN", "program": "dft", "energy_above_hull_meV_per_atom": 0, "band_gap_eV": 0.0, "magnetic_order": "ferromagnetic"}, "notes_on_the_results": {"notes": ["It is a half-metal in HSE06: the minority spin has a gap of 1.25 eV, with the Fermi level about 0.2 eV above the gap's lower edge.", "In r²SCAN it is a half-metal too."]}, "run_times": {"this_property": ["HSE06 single point with band energies, 2 runs (14 atoms, 4×4×4 k-mesh, bands at 12 k-points, spin-polarised): 8.0 to 11 min each on 16 vCPUs (AMD EPYC).", "PBEsol+U single point, 6 runs (14 atoms, 16 k-points, spin-polarised): 9 to 12 s each on 4 vCPUs (AMD EPYC), summing to 63 s.", "PBEsol+U search for the lowest filling of the orbitals (14 atoms, 16 k-points, spin-polarised, light settings): 2.1 min on 4 vCPUs (AMD EPYC).", "Together these used 5.3 vCPU-hours."]}}